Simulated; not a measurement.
{"subject": "a clean grain boundary", "material": "Al (fcc)", "boundary": "Σ19 (116)[1-10] symmetric tilt boundary", "method": "Plane-wave PAW DFT in our DFT code, at 0 K, without vibrations or spin–orbit coupling. The cell is a periodic bicrystal of 84 atoms, with two equivalent boundaries about 14 Å apart. r²SCAN relaxed its atoms (to 0.01 eV/Å, from a shaken start in place of the program's test for saddles) and its third vector, with the other two held at r²SCAN's bulk lattice. The boundary's energy is the bicrystal's excess over the perfect crystal, on the same k-points in the plane. The work of separation is the energy to part one boundary into two faces in the same repeat, so it has no plastic work and no larger reconstruction. The faces are as the cut leaves them, and may keep part of the boundary. r²SCAN relaxed the faces on a coarser mesh, and their energy is on the bicrystal's. The values in PBEsol and RPBE are single points on r²SCAN's structures, scaled evenly to each method's own bulk volume. The bicrystal's mesh has 228 k-points, a Gaussian smearing of 0.15 eV is extrapolated to none, and the smooth cutoff's middle is 450 eV in r²SCAN, 450 eV in PBEsol and 450 eV in RPBE. The search for lower electronic states was on for these energies.", "search": "Potentials only proposed the structures. 2,357 trials, many with annealing, varied the grains' slide and the boundary's number of atoms, in repeats of up to 2 coincidence cells. Most ran on the learned potential NEP89, and the learned potential PET-MAD ranked the best. The first two searches, which were independent, ended on the same energy. r²SCAN relaxed 5 candidates, and this is the lowest that ended soundly, or the simplest within 0.003 J/m² plus 0.7% of it. The cut is the weakest that the potential found among 68 flat and wavy ones, with the two weakest compared in r²SCAN.", "lab_check": "This sort missed its lab check, of clean boundaries in metals. The median of three of our higher-energy boundaries stood for a polycrystal. The energies were measured hot, and ours are at 0 K. Works of separation are unchecked.", "our_tests": "These are of samples from all our crystals. Of 62 boundaries searched again, about three times as long and from other seeds, 4 fell by 3 to 5% in energy and no other by over 1%. In 30, grains 1.7 times as thick changed the energy by 1.3% on average (at most 6.5%), and the excess volume by 0.03 Å (10% of its mean). Relaxing 13 again, with no symmetry and the program's own tolerances and test for saddles, left 12 within 0.5%, while one grain of the other transformed. On six, VASP's r²SCAN was within 3% of our DFT code's in the work of separation, and in the energy within 4%, or 0.003 J/m² for a twin of 0.02.", "doubts": ["Some of these results are doubtful; see the notes after them."], "geometry": {"relation": "The upper grain is the lower one turned by 180° about the boundary's normal.", "disorientation_deg": 26.5, "lower_grain's_directions": {"x": "[1-10]", "y": "[33-1]"}, "r²SCAN_lattice_constants_A": [3.995, 3.995, 3.995], "in_series": ["symmetric tilt about [1-10], at 26.5° (the tilt angle, which is 0° on (001))"]}, "boundary_energy_J_m2": {"r²SCAN": 0.609, "PBEsol": 0.507, "RPBE": 0.454}, "work_of_separation_J_m2": {"r²SCAN": 1.74, "PBEsol": 1.87, "RPBE": 1.42}, "agreement": "The methods agree on the sign of the boundary's energy, and span 25% of r²SCAN's value. The methods agree on the sign of the work of separation, and span 26% of r²SCAN's value.", "r²SCAN_plain_faces": {"about": "r²SCAN relaxed the perfect crystal's slab, 14 Å thick or more and in its smallest repeat, at the flat cut on this plane that the potential found weakest. Where the grains' planes differ, it's the mean of their two slabs. The work to those faces is the work of that cleaving less the boundary's energy.", "work_of_cleaving_the_perfect_crystal_J_m2": 2.24, "work_of_separation_to_those_faces_J_m2": 1.64}, "r²SCAN_form": {"about": "A bond joins atoms within 3.41 Å. An atom is disturbed if its nearest shells, of twelve or more atoms, lie, as a root mean square, over a tenth of the shortest bond from their places in either grain. A hole's radius is the distance from its middle to the nearest nucleus. Counts are for one boundary.", "excess_volume_A3_per_A2": 0.31, "repeat_in_coincidence_cells": 1, "repeat's_area_A2": 49.2, "the_boundary's_plane_is": "a glide plane", "disturbed_atoms_per_nm2": 40.7, "net_bonds_missing_per_nm2": 8.1, "bonds_cut_in_separation_per_nm2": 44.7, "shortest_distances_A": {"bicrystal": {"Al–Al": 2.64}, "bulk": {"Al–Al": 2.82}}, "roomiest_hole's_radius_A": {"bicrystal": 2.22, "bulk": 2.0}}, "r²SCAN_sites": {"about": "The 11 most disturbed of the boundary's unlike sites, and then the bulk's.", "columns": ["element", "height_over_the_boundary_A", "in_each_repeat", "bonds", "shortest_bond_A", "mean_bond_A", "voronoi_volume_A3"], "rows": [["Al", 1.01, 2, 12, 2.82, 2.97, 18.9], ["Al", 0.31, 2, 11, 2.64, 2.79, 15.9], ["Al", 0.89, 2, 12, 2.73, 2.86, 16.4], ["Al", 2.35, 2, 12, 2.67, 2.85, 16.2], ["Al", 0.75, 2, 12, 2.72, 2.82, 15.8], ["Al", 2.07, 2, 11, 2.64, 2.8, 16.1], ["Al", 3.16, 2, 11, 2.73, 2.82, 16.7], ["Al", 1.35, 2, 11, 2.68, 2.82, 16.6], ["Al", 3.86, 2, 11, 2.74, 2.81, 16.5], ["Al", 2.28, 2, 13, 2.82, 2.94, 17.5], ["Al", 4.14, 2, 12, 2.75, 2.85, 16.3], ["Al", "bulk", null, 12, 2.82, 2.82, 15.9]]}, "r²SCAN_other_forms": [{"repeat_in_coincidence_cells": 1, "boundary_energy_J_m2": 0.616, "excess_volume_A3_per_A2": 0.3}, {"repeat_in_coincidence_cells": 1, "boundary_energy_J_m2": 0.621, "excess_volume_A3_per_A2": 0.3}], "r²SCAN_structure": {"about": "The relaxed bicrystal, in Cartesian Å. One boundary lies at z = 13.92, and the other at about 0.", "cell": [[2.825, 0.0, 0.0], [0.0, 17.412, 0.0], [0.0, 0.0, 27.837]], "atoms": ["Al 0.71 14.71 0.31", "Al 2.12 8.08 0.75", "Al 0.71 1.17 0.89", "Al 2.12 3.79 1.01", "Al 2.12 10.76 1.35", "Al 2.12 13.34 2.07", "Al 2.12 16.33 2.28", "Al 0.71 6.15 2.35", "Al 0.71 8.92 3.01", "Al 2.12 1.70 3.16", "Al 0.71 11.61 3.67", "Al 2.12 4.35 3.86", "Al 0.71 14.47 4.14", "Al 2.12 7.11 4.62", "Al 0.71 17.19 4.68", "Al 2.12 9.82 5.29", "Al 0.71 2.53 5.46", "Al 2.12 12.60 5.85", "Al 0.71 5.26 6.16", "Al 2.12 15.37 6.39", "Al 0.71 8.01 6.92", "Al 2.12 0.69 7.00", "Al 0.71 10.75 7.53", "Al 2.12 3.44 7.75", "Al 0.71 13.52 8.07", "Al 2.12 6.17 8.46", "Al 0.71 16.30 8.63", "Al 2.12 8.93 9.24", "Al 0.71 1.60 9.30", "Al 2.12 11.65 9.78", "Al 0.71 4.36 10.06", "Al 2.12 14.51 10.25", "Al 0.71 7.01 10.76", "Al 2.12 17.20 10.91", "Al 2.12 2.55 11.57", "Al 0.71 9.79 11.64", "Al 0.71 12.78 11.85", "Al 0.71 15.36 12.57", "Al 0.71 4.91 12.91", "Al 2.12 7.53 13.03", "Al 0.71 0.63 13.17", "Al 2.12 11.40 13.61", "Al 2.12 2.70 14.23", "Al 0.71 9.34 14.66", "Al 2.12 16.24 14.81", "Al 0.71 13.62 14.93", "Al 0.71 6.65 15.27", "Al 0.71 4.07 15.99", "Al 0.71 1.08 16.20", "Al 2.12 11.26 16.27", "Al 2.12 8.49 16.93", "Al 0.71 15.71 17.08", "Al 2.12 5.80 17.58", "Al 0.71 13.06 17.78", "Al 2.12 2.94 18.06", "Al 0.71 10.30 18.54", "Al 2.12 0.22 18.60", "Al 0.71 7.59 19.21", "Al 2.12 14.88 19.38", "Al 0.71 4.81 19.77", "Al 2.12 12.15 20.08", "Al 0.71 2.04 20.31", "Al 2.12 9.40 20.84", "Al 0.71 16.72 20.92", "Al 2.12 6.66 21.45", "Al 0.71 13.97 21.67", "Al 2.12 3.90 21.99", "Al 0.71 11.24 22.38", "Al 2.12 1.12 22.55", "Al 0.71 8.49 23.16", "Al 2.12 15.81 23.22", "Al 0.71 5.77 23.69", "Al 2.12 13.06 23.98", "Al 0.71 2.90 24.17", "Al 2.12 10.41 24.68", "Al 0.71 0.22 24.83", "Al 0.71 14.86 25.49", "Al 2.12 7.62 25.56", "Al 2.12 4.64 25.77", "Al 2.12 2.05 26.48", "Al 2.12 12.50 26.83", "Al 0.71 9.88 26.95", "Al 2.12 16.78 27.09", "Al 0.71 6.01 27.53"]}, "notes_on_the_results": {"doubts": ["A lower candidate was set aside, since its grains had distorted to their middles or its relaxation hadn't ended."]}, "run_times": ["search for the boundary's low forms, on the learned potential NEP89 (in LAMMPS) and the learned potential PET-MAD, 2 runs: 328 to 947 s each on 16 vCPUs (AMD EPYC, Intel Xeon).", "r²SCAN relaxation of the bulk, in our DFT code (1 atoms): 8 s on 16 vCPUs (AMD EPYC).", "r²SCAN relaxation of one form of the boundary, with single points of it and of the perfect crystal, in our DFT code, 5 runs (84 to 88 atoms): 87 to 234 s each on 16 vCPUs (AMD EPYC, AMD EPYC 9755, Intel Xeon).", "r²SCAN single points of the bicrystal and the perfect crystal, in our DFT code, 3 runs (45 to 86 atoms): 208 to 393 s each on 16 vCPUs (AMD EPYC, AMD EPYC 9755).", "search for the weakest cut, on the learned potential PET-MAD (84 atoms): 48 s on 16 vCPUs (Intel Xeon).", "r²SCAN relaxation and single point of the cleaved cell, in our DFT code, 3 runs (44 to 84 atoms): 244 to 424 s each on 16 vCPUs (Intel Xeon, Intel Xeon 6975P-C).", "PBEsol relaxation of the bulk, in our DFT code (1 atoms): 8 s on 16 vCPUs (AMD EPYC).", "PBEsol single points of the bicrystal and the perfect crystal, in our DFT code (84 atoms): 649 s on 16 vCPUs (Intel Xeon).", "PBEsol single point of the cleaved cell, in our DFT code (84 atoms): 192 s on 16 vCPUs (Intel Xeon).", "RPBE relaxation of the bulk, in our DFT code (1 atoms): 9 s on 16 vCPUs (AMD EPYC).", "RPBE single points of the bicrystal and the perfect crystal, in our DFT code (84 atoms): 352 s on 16 vCPUs (Intel Xeon).", "RPBE single point of the cleaved cell, in our DFT code (84 atoms): 144 s on 16 vCPUs (AMD EPYC).", "search for the perfect crystal's weakest flat cut, on the learned potential PET-MAD (44 atoms): 27 s on 8 vCPUs (AMD EPYC)."]}